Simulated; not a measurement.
{"formula": "Ti3InN", "space_group": "Pm-3m", "property": "shifts of the vibrations at Γ with pressure", "method": {"name": "harmonic modes at Γ, from force constants by displacements in r²SCAN, in cells with 2% less and more volume, with the shape and atoms relaxed, in the same magnetic order", "program": "The DFT code, with our own scripts for the modes and their slopes", "known_error": "In our only test on a metal, Sb, the slope was nearly twice the measured one, while in 14 insulators without moments, half of 62 measured slopes, all under 10 cm⁻¹ per GPa, were met within 0.4."}, "notes": ["A Grüneisen parameter is −d ln ν/d ln V, and a slope is that times the frequency over the bulk modulus, both at zero pressure and 0 K.", "The magnetic order lowers the symmetry, and so splits some lines. Their means are given.", "In our tests, two codes' Grüneisen parameters differed by up to 0.15 for lines above 170 cm⁻¹, and mostly by up to 0.4 for those from 90 to 150, and none under 90 was compared.", "The k-points can move a metal's low modes far: in our tests a denser mesh raised one by half in one metal, and made a large imaginary one real in another.", "The remaining notes are on the crystal's structure and ground state.", "A real form can lie above another if it is made at high pressure or temperature. DFT can also misrank two forms, as r²SCAN puts rutile above anatase, and hcp Co above bcc."], "caution": "Some of these results are doubtful; see the notes after them.", "structure": {"cell": {"a": 4.194}, "sites": [["Ti", "3c", 0, 0.5, 0.5], ["In", "1a", 0, 0, 0], ["N", "1b", 0.5, 0.5, 0.5]], "relaxed_in": "r²SCAN", "starting_structure": "a calculated one from the Materials Project"}, "values": {"highest_mode_slope_cm-1_per_GPa": 7.1, "highest_mode_gruneisen_parameter": 1.87, "least_gruneisen_parameter_of_modes_from_50_cm-1": 0.36, "modes": [{"frequency_cm-1": 177, "symmetry": "T1u", "allowed_in": "infrared", "gruneisen_parameter": 1.17, "slope_cm-1_per_GPa": 1.4, "kinetic_energy_and_motion": "In 53%, Ti 40%"}, {"frequency_cm-1": 221, "symmetry": "T1u", "allowed_in": "infrared", "gruneisen_parameter": 0.36, "slope_cm-1_per_GPa": 0.5, "kinetic_energy_and_motion": "Ti 82%"}, {"frequency_cm-1": 262, "symmetry": "T2u", "allowed_in": "neither Raman nor infrared", "gruneisen_parameter": 1.31, "slope_cm-1_per_GPa": 2.2, "kinetic_energy_and_motion": "Ti 100%"}, {"frequency_cm-1": 577, "symmetry": "T1u", "allowed_in": "infrared", "gruneisen_parameter": 1.87, "slope_cm-1_per_GPa": 7.1, "kinetic_energy_and_motion": "N 75%, Ti 25%; stretches Ti–N"}], "bulk_modulus_GPa": 153}, "ground_state": {"method": "r²SCAN", "program": "dft", "energy_above_hull_meV_per_atom": 28, "magnetic_order": "antiferromagnetic"}, "notes_on_the_results": {"notes": ["If it's really a metal, free electrons largely hide the infrared lines.", "A separate calculation of its harmonic spectrum, by frozen waves, found no imaginary mode at its own wavevectors.", "The remaining notes are on the crystal's structure and ground state.", "The crystal lies 28 meV per atom above another structure of this formula, one from OQMD in space group Cmcm.", "DFT often gives a metal weak moments that the real one lacks, so this one's may not be real.", "In its magnetic order, a distortion strains the crystal by up to 2.8% and shifts atoms by up to 0.02 Å, which is averaged out in the structure that is given."]}, "run_times": {"this_property": ["r²SCAN relaxation in a fixed cell, 7 runs (10 atoms, 576 k-points, spin-polarised): from 14 s (1 step) to 41 s (4 steps) on 16 vCPUs (AMD EPYC), summing to 2.5 min.", "r²SCAN finite-difference Γ-point phonons with their ground state, 3 runs (10 atoms, 576 k-points, spin-polarised): 11 to 14 min each on 16 vCPUs (AMD EPYC), summing to 39 min.", "Together these used 11 vCPU-hours."]}}